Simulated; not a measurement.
{"formula": "Cu2CdGeTeSe3", "space_group": "Cm", "property": "Raman spectrum", "method": {"name": "harmonic modes at Γ, from force constants by displacements in r²SCAN+rVV10, and Born charges and Raman tensors by perturbation theory in r²SCAN, with Placzek's formula for a powder's areas at 532 nm and 300 K, off resonance", "program": "The DFT code, with our own scripts for the modes, their symmetries and their areas", "known_error": "In our tests on 40 insulators, half of 110 measured Raman lines were met within 1.4%, and nine in ten within 7%."}, "notes": ["Strongest means of largest area. Widths aren't calculated, and a narrow line may stand taller.", "Only a few kinds of bond are examined in naming a mode's motion, so it may also stretch others.", "Copper's filled 3d levels lie too high in r²SCAN, which often makes the gap far too narrow, so the electrons' response may be several times too large.", "Stability away from Γ wasn't calculated.", "The values leave out spin–orbit coupling.", "The remaining notes are on the crystal's structure and ground state.", "The ground state's two gaps alone don't show whether spin–orbit coupling has inverted the bands.", "r²SCAN+rVV10 puts Cu's and Ag's filled d levels too high, so such a compound's gap is typically 0.6 to 1.1 eV too narrow, and can close."], "caution": "Some of these results are doubtful; see the notes after them.", "values": {"lines_allowed_by_symmetry": 21, "strongest_line_cm-1": null, "strongest_line_percent_of_area": null, "strongest_line_efficiency_1e-9_per_cm_per_sr": null, "total_efficiency_1e-9_per_cm_per_sr": null, "lines": [{"frequency_cm-1": 43, "symmetry": "A″", "area_percent_of_strongest": null, "kinetic_energy_and_motion": "Cd 36%, Se 26%, Cu 23%"}, {"frequency_cm-1": 44, "symmetry": "A′", "area_percent_of_strongest": null, "kinetic_energy_and_motion": "Cd 30%, Cu 29%, Se 26%"}, {"frequency_cm-1": 64, "symmetry": "A″", "area_percent_of_strongest": null, "kinetic_energy_and_motion": "Cu 72%, Se 18%"}, {"frequency_cm-1": 69, "symmetry": "A′", "area_percent_of_strongest": null, "kinetic_energy_and_motion": "Cd 54%, Se 17%, Ge 16%"}, {"frequency_cm-1": 84, "symmetry": "A′", "area_percent_of_strongest": null, "kinetic_energy_and_motion": "Cu 32%, Te 25%, Se 22%"}, {"frequency_cm-1": 86, "symmetry": "A″", "area_percent_of_strongest": null, "kinetic_energy_and_motion": "Se 37%, Cu 36%, Ge 22%"}, {"frequency_cm-1": 140, "symmetry": "A′", "area_percent_of_strongest": null, "kinetic_energy_and_motion": "Cu 57%, Cd 22%"}, {"frequency_cm-1": 144, "symmetry": "A′", "area_percent_of_strongest": null, "kinetic_energy_and_motion": "Cu 51%, Cd 21%, Te 17%"}, {"frequency_cm-1": 144, "symmetry": "A″", "area_percent_of_strongest": null, "kinetic_energy_and_motion": "Cu 47%, Cd 29%, Se 16%"}, {"frequency_cm-1": 160, "symmetry": "A′", "area_percent_of_strongest": null, "kinetic_energy_and_motion": "Te 34%, Se 31%, Cu 27%"}, {"frequency_cm-1": 164, "symmetry": "A″", "area_percent_of_strongest": null, "kinetic_energy_and_motion": "Se 46%, Te 41%"}, {"frequency_cm-1": 177, "symmetry": "A′", "area_percent_of_strongest": null, "kinetic_energy_and_motion": "Se 64%, Te 25%"}, {"frequency_cm-1": 178, "symmetry": "A″", "area_percent_of_strongest": null, "kinetic_energy_and_motion": "Se 58%, Cu 28%; stretches Cu–Se"}, {"frequency_cm-1": 180, "symmetry": "A′", "area_percent_of_strongest": null, "kinetic_energy_and_motion": "Se 73%"}, {"frequency_cm-1": 183, "symmetry": "A″", "area_percent_of_strongest": null, "kinetic_energy_and_motion": "Se 52%, Cu 31%; stretches Cu–Se"}, {"frequency_cm-1": 189, "symmetry": "A′", "area_percent_of_strongest": null, "kinetic_energy_and_motion": "Se 57%, Cu 38%; stretches Cu–Se"}, {"frequency_cm-1": 192, "symmetry": "A′", "area_percent_of_strongest": null, "kinetic_energy_and_motion": "Se 69%, Cd 18%"}, {"frequency_cm-1": 201, "symmetry": "A″", "area_percent_of_strongest": null, "kinetic_energy_and_motion": "Se 67%, Cu 32%; stretches Cu–Se"}, {"frequency_cm-1": 238, "symmetry": "A′", "area_percent_of_strongest": null, "kinetic_energy_and_motion": "Ge 64%, Se 23%"}, {"frequency_cm-1": 240, "symmetry": "A″", "area_percent_of_strongest": null, "kinetic_energy_and_motion": "Ge 56%, Se 44%; stretches Ge–Se"}, {"frequency_cm-1": 259, "symmetry": "A′", "area_percent_of_strongest": null, "kinetic_energy_and_motion": "Ge 61%, Se 37%; stretches Ge–Se"}], "optical_modes_by_where_symmetry_allows_them": {"Raman and infrared": "12A′ + 9A″"}, "mean_electronic_permittivity": null}, "structure": {"cell": {"a": 8.29, "b": 8.259, "c": 6.937, "beta": 125.91}, "sites": [["Cu", "4b", 0, 0.2365, 0], ["Cd", "2a", 0.4921, 0, 0.4749], ["Ge", "2a", 0.978, 0, 0.4824], ["Te", "2a", 0.3632, 0, 0.7678], ["Se", "2a", 0.8868, 0, 0.7536], ["Se", "4b", 0.3545, 0.2704, 0.2157]], "relaxed_in": "r²SCAN+rVV10", "starting_structure": "a calculated one from the Open Quantum Materials Database"}, "ground_state": {"method": "r²SCAN+rVV10", "program": "dft", "energy_above_hull_meV_per_atom": 17, "magnetic_order": "none"}, "notes_on_the_results": {"notes": ["In r²SCAN+rVV10 the crystal has almost no gap, so any laser would be in resonance.", "In r²SCAN+rVV10 the least direct gap is only 0.14 eV, under our limit of 0.3 eV, below which the response to a field may not be converged.", "In r²SCAN+rVV10 the least direct gap is only 0.14 eV, under our limit of 0.7 eV, below which a response of third order depends strongly on the gap, and may not be converged. So the lines' areas, the permittivity and any longitudinal frequency are unsettled, and nothing that rests on them counts as a value.", "Its lines under 50 cm⁻¹ aren't counted among the strongest, in the shares or in the efficiencies. They lie close to the laser's own line, and their areas go nearly as the inverse square of an unsure frequency. As calculated, and in percent of the strongest line above 50 cm⁻¹, those areas are 3 at 43 and 3 at 44 cm⁻¹.", "By the unsettled areas, the line of largest area above 50 cm⁻¹, at 177 cm⁻¹ and of symmetry A′, has an efficiency of 237613 × 10⁻⁹ per cm and steradian, and 52% of the area of all the transverse lines above 50 cm⁻¹. Together, they have 454534 × 10⁻⁹ per cm and steradian.", "In the vibration at 177 cm⁻¹, with the largest move of an atom taken as 0.1 Å, the first-order changes of length include −0.03 to +0.06 Å for Cu–Se (2.40 to 2.41 Å long), −0.08 to −0.07 Å for Ge–Se (2.40 to 2.42 Å long), +0.06 Å for Cu–Te (2.54 Å long), −0.12 Å for Ge–Te (2.59 Å long), +0.04 to +0.08 Å for Cd–Se (2.65 to 2.67 Å long) and −0.02 Å for Cd–Te (2.80 Å long).", "For the three strongest lines above 50 cm⁻¹ by the unsettled areas, the sites with at least 15% of the kinetic energy are: Se2 (46%), Te (25%) and Se1 (18%) in the A′ line at 177 cm⁻¹; Se2 (47%) and Cu (38%) in the A′ line at 189 cm⁻¹; Se1 (37%), Se2 (32%) and Cd (18%) in the A′ line at 192 cm⁻¹. An element's sites are numbered in the structure's order.", "With a least direct gap of only 0.14 eV in r²SCAN+rVV10, the Raman strengths are rough, and in our test a gap of 1.2 eV gave ZnO the wrong strongest line. They grow fast as a gap narrows, so any error in the gap shows in them, and a laser of 2.33 eV that is near the real gap, or above it, gives other strengths, by resonance.", "Polar modes are given at their transverse frequencies, with only the Raman area that is scattered within about 15 cm⁻¹ of those. Their longitudinal and oblique waves scatter at other frequencies, up to 266 cm⁻¹, and are left out of the lines, the total and the shares."]}, "run_times": {"this_property": ["r²SCAN+rVV10 finite-difference Γ-point phonons with their ground state (8 atoms, 200 k-points): 2.5 min on 16 vCPUs (AMD EPYC).", "r²SCAN+rVV10 finite-difference Γ-point phonons with their ground state (8 atoms, 800 k-points): 9.1 min on 16 vCPUs (AMD EPYC).", "r²SCAN DFPT permittivity and Born charges with their ground state (8 atoms, 200 k-points, 847-point k-mesh for the density and further k-points of its own for the field's response): 3.9 min on 16 vCPUs (AMD EPYC).", "r²SCAN DFPT Raman tensors and χ⁽²⁾ with their ground state (8 atoms, 4×4×4 k-mesh, 448-point k-mesh for the density and further k-points of its own for the field's response): 27 min on 16 vCPUs (AMD EPYC).", "Together these used 11 vCPU-hours."]}}